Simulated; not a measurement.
{"formula": "CaY2O4", "space_group": "Cmcm", "property": "elastic stiffness", "method": {"name": "r²SCAN, from the stresses under strains of about 1% with the atoms relaxed, at 0 K", "program": "dft", "known_error": "In our tests of r²SCAN on semiconductors and insulators without moments, the bulk modulus was typically 6% from the measured one (167 crystals), and the shear modulus 4%, mostly too high (57)."}, "notes": ["The constants are the independent ones, in Voigt's notation, with x along a and y in the plane of a and b.", "The first three moduli are a polycrystal's, as Hill's means of Reuss's and Voigt's bounds, and they give the sound speeds and the Debye temperature. The hydrostatic bulk modulus is a single crystal's, in the limit of zero pressure. The minimum conductivity is Cahill's estimate of what vibrations alone would carry in the same solid fully disordered, at high temperature, and isn't the crystal's.", "An elastically stable crystal can still have unstable vibrations.", "The remaining notes are on the crystal's structure and ground state.", "The gap in r²SCAN is typically 20 to 30% too narrow, by our tests."], "caution": "Some of these results are doubtful; see the notes after them.", "structure": {"cell": {"a": 3.299, "b": 10.991, "c": 10.884}, "sites": [["Ca", "4c", 0, 0.1122, 0.25], ["Y", "8f", 0, 0.3677, 0.0745], ["O", "4a", 0, 0, 0], ["O", "4c", 0, 0.4673, 0.25], ["O", "8f", 0, 0.2673, 0.6133]], "relaxed_in": "r²SCAN", "starting_structure": "a calculated one from the Materials Project"}, "values": {"bulk_modulus_GPa": 130, "shear_modulus_GPa": 52.5, "young_modulus_GPa": 139, "poisson_ratio": 0.32, "elastically_stable": true, "elastic_constants_GPa": {"C11": 288, "C12": 61.6, "C13": 52.0, "C22": 252, "C23": 101, "C33": 206, "C44": 80.1, "C55": 14.2, "C66": 55.2}, "density_g_per_cm3": 4.74, "hydrostatic_bulk_modulus_GPa": 129, "bulk_modulus_bounds_GPa": [129, 130], "shear_modulus_bounds_GPa": [39.8, 65.3], "universal_anisotropy_index": 3.2, "bulk_over_shear_modulus": 2.47, "young_moduli_along_x_y_z_GPa": [268, 197, 163], "linear_compressibilities_along_x_y_z_per_TPa": [2.45, 2.09, 3.22], "longitudinal_sound_speed_km_per_s": 6.49, "transverse_sound_speed_km_per_s": 3.33, "mean_sound_speed_km_per_s": 3.73, "debye_temperature_K": 459, "minimum_lattice_thermal_conductivity_W_per_m_K": 1.3}, "ground_state": {"method": "r²SCAN", "program": "dft", "energy_above_hull_meV_per_atom": 74, "magnetic_order": "none"}, "notes_on_the_results": {"notes": ["The crystal is so anisotropic that its polycrystal's shear modulus, and what follows from that, is only a rough guide.", "The remaining notes are on the crystal's structure and ground state.", "Another structure of this formula, one from the Materials Project in space group Fd-3m, lies 17 meV per atom below the crystal."]}, "run_times": {"this_property": ["r²SCAN relaxation in a fixed cell for the elastic constants, 7 runs (14 atoms, 96 k-points): from 10 s (4 steps) to 14 s (5 steps) on 16 vCPUs (AMD EPYC), summing to 83 s."]}}